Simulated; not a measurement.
{"formula": "BaPt2SnSb", "space_group": "P4/nmm", "property": "optical response and colour of a metal", "method": {"name": "r²SCAN", "program": "dft", "known_error": "In our tests on 21 metals, its reflectance near 633 nm missed the measured one by 4 percentage points in the median, but by 19 to 28 in copper, TiN and AuAl₂, and in an earlier test by 38 in VN."}, "notes": ["The spectrum is that of independent particles, without local fields or spin–orbit coupling. The free electrons' damping isn't calculated, but taken as 0.1 eV. The transitions between bands are smeared by 0.1 eV, and their lifetimes, which would smooth peaks and dips, are left out.", "A reflectance is a flat surface's at normal incidence, and the colour is that of its mirror reflection in daylight. They and ε are means over polarisations. The film is free-standing and has that mean ε, and the sunlight is AM1.5G. The sphere is far smaller than the wavelength, and a value for a range is a mean over photon energy.", "The lowest plasmon is taken as the first energy at which ε₁ rises through zero with an ε₂ under 2, or under 5 if that zero is sharp. The strongest peak of energy loss can lie far higher. Over 8 eV ε₁ often grazes zero, so the plasmon can be many eV wide, and another zero could have counted. Its energy hasn't been tested against measurement."], "caution": "The crystal's structure or ground state is in some doubt; see the notes after the results.", "structure": {"origin_choice": 2, "cell": {"a": 4.741, "c": 10.747}, "sites": [["Ba", "2c", 0.25, 0.25, 0.2453], ["Pt", "2a", 0.75, 0.25, 0], ["Pt", "2c", 0.25, 0.25, 0.6246], ["Sn", "2b", 0.75, 0.25, 0.5], ["Sb", "2c", 0.25, 0.25, 0.8766]], "relaxed_in": "r²SCAN", "starting_structure": "a calculated one from the Open Quantum Materials Database"}, "values": {"unscreened_plasma_energy_of_free_electrons_eV": 4.56, "least_unscreened_plasma_energy_over_polarisations_eV": 3.73, "polarisation_of_plasmon_and_onset": "across c", "lowest_plasmon_eV": 12.06, "interband_onset_eV": null, "reflectance_percent": {"450 nm": 35, "550 nm": 55, "633 nm": 58, "650 nm": 59}, "permittivity_at_633_nm": {"ε1": -4.9, "ε2": 13}, "interband_ε2": {"0.5 eV": 46, "0.75 eV": 29, "1 eV": 21, "1.25 eV": 21, "1.5 eV": 17, "2 eV": 12, "3 eV": 6.9, "5 eV": 8.0}, "plasmonic_quality_−ε1/ε2_at_633_nm": 0.39, "colour_CIELAB": {"L*": 78, "a*": -4, "b*": 20, "C*": 20}, "sunlight_absorbed_by_an_opaque_piece_percent": 43, "daylight_through_a_10_nm_film_percent": 37, "width_of_hyperbolic_range_eV": 0.0, "absorption_of_a_small_sphere_in_water_um2_per_um3": {"400 to 700 nm": 26, "700 to 1350 nm": 7.0}, "mean_interband_ε2_from_800_to_2500_nm": 25}, "ground_state": {"method": "r²SCAN", "program": "dft", "energy_above_hull_meV_per_atom": 13, "magnetic_order": "none"}, "notes_on_the_results": {"notes": ["The free electrons' plasma energy is 4.56 eV (4.9 across c and 3.7 along c). The plasmon is given for light polarised across c, where the crystal conducts best. That polarisation's ε₁ first rises through zero at 3.13 eV, but with an ε₂ of 7.7 that is too damped to count as a plasmon. The lowest zero that is sharp, or has little loss, is the plasmon at 12.06 eV. By axis, the lowest plasmons are: none under 8 eV (a zero at 3.13 eV is too damped) across c and 2.56 eV along c.", "For light polarised across c, the ε₂ of the transitions between bands is already over 1 at 0.3 eV, the lowest energy that is looked at, so no onset is given. A clear window, in which it stays under 1 just above the plasmon, is looked for only where the plasmon lies under 5 eV.", "At 633 nm, by axis, ε is −2.4 + 15i across c and −10 + 8.5i along c. Depending on the polarisation, it reflects 52% across c and 70% along c, a contrast of 18 points.", "Between 0.5 and 5 eV, a small sphere of it in water absorbs with its most prominent peak at 2.40 eV, where its cross-section for each volume is 40 μm² per μm³ and ε is −2.6 + 3.0i for the polarisation that absorbs most. The sphere's plasmon needs ε₁ near −3.5 and a small ε₂.", "From 6.62 eV to 7.42 eV, ε₁ is negative for one polarisation and positive for another, and that is the widest of several such stretches. But to count as hyperbolic it has to be larger in size than ε₂ in both, and no such range is 0.05 eV wide. Within that stretch it comes nearest at 7.29 eV, where ε is −0.83 + 5.8i across c and 0.89 + 6.3i along c.", "The remaining notes are on the crystal's structure and ground state.", "Another structure of this formula, one from OQMD in space group P2_1/m, lies 10 meV per atom below the crystal."]}, "run_times": {"this_property": ["r²SCAN single point with independent-particle optics (10 atoms, 256 k-points, 128-point k-mesh for the optics, 176 bands, k·p interpolation between the k-points): 2.8 min on 4 vCPUs (Intel Xeon)."]}}